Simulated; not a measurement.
{"title": "Diffusion of Pt through TaC, by C vacancies", "series": ["Guests in TaC, on the C site", "Pt in conducting carbides, on a non-metal's site"], "method": "Plane-wave PAW DFT in our DFT code, in a neutral periodic cell of the ideal crystal, of fixed size, at 0 K, with no zero-point energy or spin–orbit coupling. The learned potential PET-OMat-S 1.0 proposed starting structures, and gives none of the values. r²SCAN relaxed them with quicker settings: a 2×2×2 k-mesh, a smearing of 0.2 eV, coarser grids, larger cores for a host's late metals, and plane waves that fade out around 390 eV. r²SCAN's energies are single points at those structures, on a 5×5×5 mesh (interpolated from a coarser one) with that cutoff at 570 eV and a search for lower electronic and magnetic states, and are extrapolated from a smearing of 0.1 eV to none. PBEsol, RPBE and optB86b-vdW gave single points on the coarse mesh, with spin only where r²SCAN has moments and with those structures stretched to each one's own lattice, and take r²SCAN's correction for the mesh. Tantalum has 13 valence electrons.", "search": "The potential found 7 forms and tried 65 paths between them. r²SCAN then made 7 relaxations, screened the saddles that could matter by single points, and made 2 climbing-image elastic bands, from bent starts. No saddle's vibrations were calculated. The search allows one vacancy, within 5.7 Å of the guest, and at most one host atom on a wrong site, so it leaves out clusters of vacancies. This is diffusion through the perfect lattice, while in a real film grain boundaries are often much faster.", "definitions": "The migration barrier is the highest saddle of the lowest path found on which the guest can travel without end, over the defect's lowest form. The pair has to travel as a whole, so the vacancy must also get round the guest, or leave it and come back. A binding energy is positive where the two attract. The activation energies are the highest saddle over the lone guest on its site, with and without the cost of making the vacancy, and hold at low temperature while few guests are paired. But where a vacancy costs less than the binding energy, most guests on these sites are paired in equilibrium, so the one with equilibrium vacancies counts from the pair, and equals the migration barrier. Clusters aren't allowed for. A guest that prefers another sort of site has to pay that difference too. A removed host atom goes to a reservoir at either of two limits. Each is where the host meets that pure element (body-centred cubic Ta; diamond) or, if that comes first, where the other element's vacancies cost nothing. Each method has its own limits, which are named as in r²SCAN. These are outer bounds, which ignore antisites, the host's other compounds and any that the guest would form. A relaxation volume is by how much the defect would swell a free crystal, and directions are on the conventional cell's three axes.", "known_errors": "Against measurements, the main method's activation energies with equilibrium vacancies, taken at a pure element's chemical potential or midway between the two and not at these records' narrower limits, were 51% off on average (2.25 eV, and at worst 101% too high, for Mo in MoSi₂) for 10 cases in TiC, ZrC, NbC, NiAl, MoSi₂, TiSi₂, CoSi₂ and TiN, and 9 were too high. That misses our mark for the values. The other functionals erred alike. The cell's size and the search's limits explain a part. The rest, which wasn't tested, is probably that real samples are off stoichiometry, and diffuse by clusters of defects or along boundaries. So diffusion in a real film may be many decades faster. The barrier wasn't checked apart from the other terms. In tests, a final mesh 1.6 times as dense moved 9 barriers by 0.01 eV on average (0.4% of their size, and 0.03 eV at most), and 21 vacancies' formation energies by 0.03 eV on average (1.4% of their size, and 0.13 eV at most). Cells of twice the size moved 14 barriers by 0.09 eV on average (3.0% of their size, and 0.39 eV at most), and 12 vacancies' formation energies by 0.07 eV on average (2.3% of their size, and 0.29 eV at most). VASP in our DFT code's place moved 7 barriers by 0.01 eV on average (0.3% of their size, and 0.02 eV at most), and 4 vacancies' formation energies by 0.01 eV on average (0.3% of their size, and 0.02 eV at most). The search can miss a lower path or form. Of 53 routes that a test searched again, twice as hard and with other potentials, 4 ended with a saddle or a resting form over 0.1 eV lower, and 2 with one that much higher, by up to 23% of the barrier. Binding energies are less sure in proportion. The denser mesh moved 7 of them by 0.03 eV on average (9% of their size, and 0.06 eV at most), and the larger cells moved 10 by 0.04 eV (10%, and 0.14 eV at most).", "host": {"name": "TaC", "structure": "rock salt", "space_group": "Fm-3m (225)", "r²SCAN lattice constants, Å": [4.462, 4.462, 4.462], "r²SCAN bulk modulus, GPa": 336, "supercell": "128 sites, at least 12.62 Å from their images", "formation energy, eV per atom": {"r²SCAN": -0.74, "PBEsol": -0.68, "RPBE": -0.65, "optB86b-vdW": -0.7}, "r²SCAN mean Bader charges, e": {"Ta": 2.0, "C": -2.0}, "r²SCAN chemical potentials, in eV from the pure elements'": {"Ta-rich (where C vacancies cost nothing)": {"Ta": -0.85, "C": -0.63}, "C-rich": {"Ta": -1.48, "C": 0.0}}}, "values": {"migration barrier, eV": {"r²SCAN": 3.42, "PBEsol": 3.35, "RPBE": 3.15, "optB86b-vdW": 3.37}, "vacancy's formation energy, eV": {"against pure C": {"r²SCAN": 0.63, "PBEsol": 0.43, "RPBE": 0.42, "optB86b-vdW": 0.6}, "Ta-rich (where C vacancies cost nothing)": {"r²SCAN": 0.0, "PBEsol": 0.0, "RPBE": 0.0, "optB86b-vdW": 0.0}, "C-rich": {"r²SCAN": 0.63, "PBEsol": 0.43, "RPBE": 0.42, "optB86b-vdW": 0.6}}, "activation energy with equilibrium vacancies, eV": {"Ta-rich (where C vacancies cost nothing)": {"r²SCAN": 3.42, "PBEsol": 3.35, "RPBE": 3.15, "optB86b-vdW": 3.37}, "C-rich": {"r²SCAN": 3.93, "PBEsol": 3.66, "RPBE": 3.42, "optB86b-vdW": 3.84}}, "binding energy of the lowest pair, eV": {"r²SCAN": 0.12, "PBEsol": 0.13, "RPBE": 0.15, "optB86b-vdW": 0.13}, "activation energy at a fixed concentration of vacancies, eV": {"r²SCAN": 3.3, "PBEsol": 3.23, "RPBE": 3.0, "optB86b-vdW": 3.24}, "r²SCAN binding energy of a pair 5.46 Å apart, eV": 0.12, "the path's highest hop that moves the guest": {"in which": "the guest moves 2.96 Å", "its top over the lowest pair, eV": {"r²SCAN": 2.82, "PBEsol": 2.87, "RPBE": 2.64, "optB86b-vdW": 2.9}}, "directions": "That barrier is for travel in all three dimensions.", "agreement": "r²SCAN, PBEsol, RPBE and optB86b-vdW put the migration barrier from 3.15 to 3.42 eV, a spread of 8% of r²SCAN's value."}, "rates": {"about": "Each is log₁₀ of a rate in s⁻¹, as ν exp(−E/kT) with that functional's energy. ν is 11 THz, the frequency in a sine-shaped well of the limiting hop's r²SCAN height, length and mass. That leaves out the entropy and the number of equivalent hops, which can add two or more decades, and an error of 0.1 eV is 0.75 decades at 400 °C.", "one pair's passages over the highest saddle": {"100 °C": {"r²SCAN": -33.2, "PBEsol": -32.3, "RPBE": -29.5, "optB86b-vdW": -32.5}, "400 °C": {"r²SCAN": -12.6, "PBEsol": -12.1, "RPBE": -10.6, "optB86b-vdW": -12.2}, "800 °C": {"r²SCAN": -3.0, "PBEsol": -2.7, "RPBE": -1.8, "optB86b-vdW": -2.8}}}, "the lowest form, in r²SCAN": {"form": "The guest is on a site of C, 0.01 Å from its centre. Empty site: C (5.5 Å from the guest).", "guest's nearest atoms' distances, Å": {"Ta": [2.48, 2.48, 2.49, 2.49, 2.49, 2.49], "C": [3.16, 3.17, 3.17, 3.17, 3.17, 3.18, 3.18, 3.18, 3.18, 3.18, 3.18, 3.18]}, "guest's Bader charge, e": -1.4, "guest's Bader volume, Å³": 18.3, "guest's moment, μB": 0.0, "relaxation volume, Å³": 14.1, "atoms around the guest (x y z from it, Å)": "Ta -2.48 0.01 0.00; Ta 0.01 -2.48 0.00; Ta 0.02 0.02 -2.49; Ta 0.00 2.49 0.01; Ta 2.49 0.00 0.01; Ta 0.04 0.04 2.49; C -2.24 -2.24 0.00; C -2.23 0.01 2.24; C 0.01 -2.24 2.24; C -2.24 0.00 -2.25; C 0.00 -2.24 -2.25; C -2.24 2.25 0.00; C 2.25 -2.24 0.00; C 2.25 2.25 0.00; C 0.02 2.25 2.25; C 2.25 0.02 2.25; C 0.00 2.25 -2.24; C 2.25 0.00 -2.24"}, "the highest saddle, in r²SCAN": {"on a hop in which": "an atom of C moves 3.15 Å", "that atom's nearest atoms' distances, Å": {"Ta": [2.01, 2.02, 2.15, 2.45], "Pt": [2.04], "C": [2.41]}, "guest's nearest atoms' distances, Å": {"C": [2.04], "Ta": [2.45, 2.47, 2.48, 2.48, 2.52, 2.54]}, "guest's Bader charge, e": -1.22, "guest's Bader volume, Å³": 17.4, "guest's moment, μB": 0.0, "relaxation volume, Å³": 19.4, "atoms around the guest (x y z from it, Å)": "C 1.21 1.41 0.85; Ta -2.45 -0.05 0.00; Ta 0.02 -0.04 -2.46; Ta 0.08 -0.03 2.48; Ta -0.01 -2.48 -0.02; Ta 2.52 -0.08 0.00; Ta -0.16 2.53 -0.14; C -2.21 -0.01 2.24; C 2.26 -0.01 -2.22; C 0.02 -2.23 2.25; C 0.00 2.24 -2.25; C -2.24 -0.03 -2.25; C -2.27 2.24 -0.01; C -2.24 -2.28 0.00; C 0.01 -2.27 -2.25; C 2.27 -2.26 0.00; C 2.34 -0.12 2.34"}, "path": {"about": "Energies here are r²SCAN's with the quicker settings, over form A, which is the lowest with the final ones. These hops can be repeated without end, and each round advances the guest by 1.58 Å along [1 1 0] on average.", "forms": {"A": {"energy, eV": 0.0, "form": "The guest is on a site of C, 0.01 Å from its centre. Empty site: C (5.5 Å from the guest)."}, "B": {"energy, eV": 0.35, "form": "The guest is on a site of C, 0.1 Å from its centre. Empty site: C (3.1 Å from the guest)."}}, "hops": [{"from": "B", "to": "B", "in which": "an atom of C moves 3.15 Å", "top, eV": 3.5}, {"from": "B", "to": "B", "in which": "the guest moves 2.96 Å", "top, eV": 2.84}]}, "run_times": ["r²SCAN relaxation of the perfect supercell, in our DFT code (128 atoms): 65 s on 16 vCPUs (AMD EPYC).", "r²SCAN single points at the full cutoff, on the fine mesh with a search for lower electronic states, and on the coarse mesh, in our DFT code, 6 runs (127 to 128 atoms): 538 to 1,421 s each on 32 vCPUs (AMD EPYC, Intel Xeon).", "single points in PBEsol, RPBE, optB86b-vdW, in our DFT code, 4 runs (127 to 128 atoms): 222 to 727 s each on 8 vCPUs (AMD EPYC).", "relaxations of a reference crystal or molecule in each functional, in our DFT code, 8 runs (1 to 8 atoms): 9 to 24 s each on 8 vCPUs (AMD EPYC).", "a search for forms and paths with the learned potential PET-OMat-S 1.0, which only proposes structures (127 atoms): 744 s on 8 vCPUs (Intel Xeon).", "a stretch of the search for the lowest path, which is many r²SCAN relaxations and elastic bands, in our DFT code (127 atoms): 1,128 s on 16 vCPUs (AMD EPYC).", "a search for single sites' forms with the learned potential PET-OMat-S 1.0, which only proposes structures, 2 runs (127 to 128 atoms): 51 to 240 s each on 4 vCPUs (AMD EPYC, Intel Xeon).", "r²SCAN relaxations of one site, in our DFT code, 2 runs (127 to 128 atoms): 63 to 70 s each on 8 vCPUs (AMD EPYC)."]}